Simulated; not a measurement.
{"formula": "Cs2LiGaF6", "space_group": "P-3m1", "property": "elastic stiffness", "method": {"name": "r²SCAN, from the stresses under strains of about 1% with the atoms relaxed, at 0 K", "program": "dft", "known_error": "In our tests of r²SCAN on semiconductors and insulators without moments, the bulk modulus was typically 6% from the measured one (167 crystals), and the shear modulus 4%, mostly too high (57)."}, "notes": ["The constants are the independent ones, in Voigt's notation, with x along a and y in the plane of a and b.", "The first three moduli are a polycrystal's, as Hill's means of Reuss's and Voigt's bounds, and they give the sound speeds and the Debye temperature. The hydrostatic bulk modulus is a single crystal's, in the limit of zero pressure. The minimum conductivity is Cahill's estimate of what vibrations alone would carry in the same solid fully disordered, at high temperature, and isn't the crystal's.", "An elastically stable crystal can still have unstable vibrations.", "The remaining notes are on the crystal's structure and ground state.", "The gap of a halide in r²SCAN is typically 25 to 35% too narrow, by our tests."], "caution": "Some of these results are doubtful; see the notes after them.", "structure": {"cell": {"a": 6.231, "c": 5.047}, "sites": [["Cs", "2d", "1/3", "2/3", 0.2276], ["Li", "1a", 0, 0, 0], ["Ga", "1b", 0, 0, 0.5], ["F", "6i", 0.1388, 0.8612, 0.731]], "relaxed_in": "r²SCAN", "starting_structure": "a measured one from the Crystallography Open Database"}, "values": {"bulk_modulus_GPa": 29.0, "shear_modulus_GPa": 13.0, "young_modulus_GPa": 33.9, "poisson_ratio": 0.31, "elastically_stable": true, "elastic_constants_GPa": {"C11": 48.8, "C12": 22.0, "C13": 9.6, "C33": 83.5, "C44": 7.6, "C14": 1.8}, "density_g_per_cm3": 4.47, "hydrostatic_bulk_modulus_GPa": 28.7, "bulk_modulus_bounds_GPa": [28.7, 29.3], "shear_modulus_bounds_GPa": [10.9, 15.0], "universal_anisotropy_index": 1.9, "bulk_over_shear_modulus": 2.23, "young_moduli_along_x_y_z_GPa": [37.7, 37.7, 80.9], "linear_compressibilities_along_x_y_z_per_TPa": [12.9, 12.9, 9.01], "longitudinal_sound_speed_km_per_s": 3.22, "transverse_sound_speed_km_per_s": 1.71, "mean_sound_speed_km_per_s": 1.91, "debye_temperature_K": 221, "minimum_lattice_thermal_conductivity_W_per_m_K": 0.56}, "ground_state": {"method": "r²SCAN", "program": "dft", "energy_above_hull_meV_per_atom": 0, "magnetic_order": "none"}, "notes_on_the_results": {"notes": ["The crystal is so anisotropic that its polycrystal's shear modulus, and what follows from that, is only a rough guide."]}, "run_times": {"this_property": ["r²SCAN relaxation in a fixed cell for the elastic constants, 4 runs (10 atoms, 150 k-points): from 8 s to 11 s (both of those: 4 steps) on 16 vCPUs (AMD EPYC), summing to 37 s.", "r²SCAN relaxation in a fixed cell for the elastic constants (10 atoms, 150 k-points, 1 step): 14 s on 4 vCPUs (AMD EPYC).", "Together these used 11 vCPU-minutes."]}}